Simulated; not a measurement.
{"formula": "Na2YInBr6", "space_group": "R3", "property": "relaxed structure and formation energy", "method": {"name": "r²SCAN+rVV10", "program": "dft"}, "notes": ["A learned potential took the relaxation's first steps, and DFT finished it. No distortion of lower symmetry was looked for, except any that an order of spins or orbitals brings, so the crystal may be unstable against one.", "The hull is built from a list of measured and predicted phases of these elements, in the same method. Most of those were relaxed by a learned potential and then loosely by DFT, which in a few left the potential's cell as it was.", "In our tests the cohesive energies of 22 transition metals missed by 0.4 eV per atom on average, and a compound carries its elements' errors in proportion.", "A label such as Na1 counts that element's sites, in the structure's order.", "The formation energy is relative to bcc Na, hcp Y (ferromagnetic in r²SCAN+rVV10, unlike the real metal; the moments lower that metal by about 40 meV per Y atom), fcc In and solid Br₂.", "Our list of phases has no other structure of this formula, so none was compared.", "The gap of a halide in r²SCAN+rVV10 is typically 25 to 35% too narrow, by our tests."], "structure": {"cell": {"a": 7.413, "c": 20.262}, "sites": [["Na", "3a", 0, 0, 0], ["Na", "3a", 0, 0, 0.4826], ["Y", "3a", 0, 0, 0.6745], ["In", "3a", 0, 0, 0.1949], ["Br", "9b", 0.006, 0.3237, 0.7468], ["Br", "9b", 0.0177, 0.6154, 0.2529]], "relaxed_in": "r²SCAN+rVV10", "before_relaxation": {"source": "a calculated one from the Alexandria database", "space_group": "R3", "cell": {"a": 7.589, "c": 20.818}, "sites": [["Na", "3a", 0, 0, 0], ["Na", "3a", 0, 0, 0.4856], ["Y", "3a", 0, 0, 0.6788], ["In", "3a", 0, 0, 0.1951], ["Br", "9b", 0.0096, 0.3209, 0.7495], ["Br", "9b", 0.0277, 0.6307, 0.259]]}}, "values": {"formation_energy_eV_per_atom": -1.695, "energy_above_hull_meV_per_atom": 32, "cohesive_energy_eV_per_atom": 3.51, "band_gap_eV": 3.47, "gap_is_direct": false, "least_direct_gap_eV": 3.58, "density_g_per_cm3": 3.77, "volume_Å3_per_atom": 32.14, "magnetic_order": "none", "dimensions_of_bonding": 3, "is_polar": true, "nearest_neighbours_Å": {"Y–Br": 2.79, "Na–Br": 2.89, "In–Br": 3.15}, "neighbours": {"Na1": "6 Br (3 at 2.89 and 3 at 2.97 Å) [NaBr₆ octahedron, angles 81 to 96°]", "Na2": "6 Br (3 at 2.91 and 3 at 3.02 Å) [NaBr₆ octahedron, angles 77 to 99°]", "Y": "6 Br (3 at 2.79 and 3 at 2.82 Å) [YBr₆ octahedron, angles 84 to 96°]", "In": "6 Br (3 at 3.15 and 3 at 3.40 Å) [InBr₆ octahedron, angles 78 to 107°]", "Br1": "1 Y at 2.79 Å, 2 Na at 2.91 and 2.97 Å and 1 In at 3.40 Å", "Br2": "1 Y at 2.82 Å, 2 Na at 2.89 and 3.02 Å and 1 In at 3.15 Å"}, "shortest_distances_of_other_pairs_Å": {"Na–Y": 3.89, "Na–In": 3.95}, "lowest_mixture_of_other_formulas": [{"formula": "NaBr", "space_group": "Fm-3m", "share_of_atoms": 0.4, "formation_energy_eV_per_atom": -1.8, "structure_is_from": "the Materials Project"}, {"formula": "YIn2Br5", "space_group": "Pnma", "share_of_atoms": 0.4, "formation_energy_eV_per_atom": -1.453, "structure_is_from": "Alexandria"}, {"formula": "YBr3", "space_group": "C2/m", "share_of_atoms": 0.2, "formation_energy_eV_per_atom": -2.13, "structure_is_from": "the Materials Project"}], "energy_above_that_mixture_meV_per_atom": 32}, "notes_on_the_results": {"notes": ["Through its 6 Br, Na1 shares a face with 1 In, edges with 3 Y, and corners with 6 Na (Na–Br–Na 126 to 147°) and 3 In. Through its 6 Br, Na2 shares a face with 1 Y, edges with 3 In, and corners with 6 Na (Na–Br–Na 126 to 147°) and 3 Y. Through its 6 Br, Y shares a face with 1 Na, edges with 3 Na, and corners with 3 Na and 6 In. Through its 6 Br, In shares a face with 1 Na, edges with 3 Na, and corners with 3 Na and 6 Y.", "No moments survive from a start with parallel spins.", "The band gap is indirect, from the zone-boundary point k = (0, 0, 1.5) to a point near k = (0.57, −0.14, 0.25). The least direct gap lies at a point near k = (0, 0.1, 1.33). Here k is in the reciprocal axes of the conventional cell."], "on_the_method": {"known_error": "On compounds with a large volume per atom in our tests, it missed measured formation enthalpies by 0.06 eV per atom and volumes by 1.7% on average. Its competing phases and elements may have used any of our builds. Put on one zero, their energies agreed within 0.13 meV per atom in nine of ten, but about one magnetic run in fifty ended in another state."}}, "run_times": {"relaxation_and_ground_state": ["The learned potential PET-MAD, first guess at the structure, which DFT may not use (10 atoms): 15 s on 4 vCPUs (Intel Xeon).", "r²SCAN+rVV10 single point (10 atoms, 3×3×3 k-mesh, spin-polarised): 18 s on 4 vCPUs (Intel Xeon).", "r²SCAN+rVV10 relaxation (10 atoms, 3×3×3 k-mesh, 7 steps): 13 s on 4 vCPUs (AMD EPYC).", "r²SCAN+rVV10 relaxation (10 atoms, 5×5×5 k-mesh, 2 steps): 7 s on 16 vCPUs (AMD EPYC).", "r²SCAN+rVV10 single point with band energies, 2 runs (10 atoms, 3×3×3 k-mesh): 7 s (bands at 52 k-points) and 9 s (bands at 56 k-points) on 16 vCPUs.", "r²SCAN+rVV10 single point with band energies (10 atoms, 3×3×3 k-mesh, bands at 15 k-points): 6 s on 4 vCPUs (AMD EPYC).", "Together these used 9.6 vCPU-minutes."]}}